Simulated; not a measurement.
{"formula": "TaB2", "space_group": "P6/mmm", "property": "the elastic constants, and the bulk, shear and Young's moduli", "method": {"name": "small strains, starting from the crystal as relaxed in MS2", "program": "VASP 6.6.1", "run_in": "MS2", "as_run": ["VASP strained the relaxed crystal, in MS2."], "in_general": "The cell is strained slightly along each independent direction, its atoms are relaxed, and the elastic constants are read from the stresses, in the ground state's own method and magnetic order. The moduli are Hill's means for a dense polycrystal at 0 K. They say how a perfect crystal gives at first, and nothing of when it yields or breaks. Our DFT code, VASP or ABINIT gives the forces and stresses, and our own scripts fit the constants to them. Outside our DFT code they also relax the atoms, and they correct VASP's stress for its cutoff."}, "notes": ["VASP strained the relaxed crystal, in MS2."], "values": {"bulk_modulus_in_GPa": 320, "shear_modulus_in_GPa": 206, "Young's_modulus_in_GPa": 509}, "structure": {"cell": {"a": 3.059, "c": 3.346}, "sites": [["Ta", "1a", 0, 0, 0], ["B", "2d", "1/3", "2/3", 0.5]], "relaxed_in": "MS2", "starting_structure": "a measured one from the Crystallography Open Database"}, "notes_on_the_results": {"notes": ["Elastic constants in GPa (atoms relaxed under strains of about 2%, x along a and y in the plane of a and b): C₁₁ = 649, C₁₂ = 134, C₁₃ = 230, C₃₃ = 416, C₄₄ = 225.", "A polycrystal, by Hill's mean: bulk modulus 320 GPa, shear modulus 206 GPa, Young's modulus 509 GPa, Poisson's ratio 0.23."]}, "run_times": {"this_calculation": ["The learned potential PET-OMat, finite-difference Hessian to precondition DFT's relaxation, 4 runs (3 atoms): 1 to 12 s each on 4 vCPUs (Intel Xeon), summing to 23 s.", "VASP, MS2 relaxation in a fixed cell for the elastic constants, 4 runs (3 atoms, 12,672 k-points): from 32 s (1 step) to 4.9 min (2 steps) on 16 vCPUs, summing to 10 min.", "Together these used 2.7 vCPU-hours."]}}